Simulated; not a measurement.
{"series": "Loss of OMe2 from MCl3(OMe2) as a neutral molecule, in the gas", "what_changes": "the central atom, M", "about": "These values are gathered from the members' own records, and the series may have further members that aren't given here. A pair of members is compared in the methods that have both. The methods disagree on it if two put it in opposite orders, each by more than any stated margin, and it's otherwise too close to tell if one is within that margin. Signs are counted likewise. A percentage is null where the mean size is within the margin. Agreement between methods doesn't show that they're right.", "quantities": [{"quantity": "the reaction's enthalpy at 298 K, in kJ/mol", "methods_and_checks": ["Single points, in Gaussian bases, on PBE0-D3(BJ) structures, with shared vibrational and spin–orbit terms. CCSD(T) is in a triple-zeta basis, with MP2's correction to quadruple zeta. A member may never have been made. The check that follows covers only the members that are marked as within it. On 25 measured binding enthalpies of neutral ligands (mostly CO on transition metals, and amines and ethers on group 13), ωB97M-V is off by a mean of 13 kJ/mol (12%), and misses the marks that were set beforehand."], "members": [{"member": "ScCl3(OMe2)", "ωB97M-V": 144.0, "PBE0-D3(BJ)": 138.6, "r²SCAN-D4": 140.1, "ωB97M(2)": 149.9, "CCSD(T)": 157.1}, {"member": "YCl3(OMe2)", "ωB97M-V": 137.3, "PBE0-D3(BJ)": 131.6, "r²SCAN-D4": 132.6, "ωB97M(2)": 140.0, "CCSD(T)": 142.5}, {"member": "LaCl3(OMe2)", "ωB97M-V": 113.8, "PBE0-D3(BJ)": 107.7, "r²SCAN-D4": 105.9, "ωB97M(2)": 117.3, "CCSD(T)": 118.8}, {"member": "BCl3(OMe2)", "note": "It's within the check.", "ωB97M-V": 54.9, "PBE0-D3(BJ)": 48.0, "r²SCAN-D4": 46.3, "ωB97M(2)": 56.0, "CCSD(T)": 56.5}, {"member": "GaCl3(OMe2)", "note": "It's within the check.", "ωB97M-V": 102.8, "PBE0-D3(BJ)": 95.7, "r²SCAN-D4": 100.6, "ωB97M(2)": 105.1, "CCSD(T)": 105.9}, {"member": "InCl3(OMe2)", "note": "It's within the check.", "ωB97M-V": 100.0, "PBE0-D3(BJ)": 91.7, "r²SCAN-D4": 97.1, "ωB97M(2)": 102.1, "CCSD(T)": 102.0}, {"member": "SbCl3(OMe2)", "note": "In the lowest form found, OMe2 is only loosely held, over 1.3 times the sum of the covalent radii from the centre.", "ωB97M-V": 37.0, "PBE0-D3(BJ)": 34.1, "r²SCAN-D4": 34.0, "ωB97M(2)": 36.8, "CCSD(T)": 36.9}], "agreement": {"margin": 4.0, "all methods": {"on_each_member's_sign": {"agree": 7, "disagree": 0}, "on_each_pair's_order": {"agree": 20, "disagree": 0, "too_close_to_tell": 1}}, "PBE0-D3(BJ) against ωB97M-V": {"on_each_member's_sign": {"agree": 7, "disagree": 0}, "on_each_pair's_order": {"agree": 20, "disagree": 0, "too_close_to_tell": 1}, "mean_difference": -6.06, "mean_absolute_difference_as_percent_of_the_mean_size": 6.1, "mean_absolute_difference_in_changes_between_members_as_percent_of_their_mean_size": 4.2}, "r²SCAN-D4 against ωB97M-V": {"on_each_member's_sign": {"agree": 7, "disagree": 0}, "on_each_pair's_order": {"agree": 20, "disagree": 0, "too_close_to_tell": 1}, "mean_difference": -4.74, "mean_absolute_difference_as_percent_of_the_mean_size": 4.8, "mean_absolute_difference_in_changes_between_members_as_percent_of_their_mean_size": 6.2}, "ωB97M(2) against ωB97M-V": {"on_each_member's_sign": {"agree": 7, "disagree": 0}, "on_each_pair's_order": {"agree": 20, "disagree": 0, "too_close_to_tell": 1}, "mean_difference": 2.49, "mean_absolute_difference_as_percent_of_the_mean_size": 2.6, "mean_absolute_difference_in_changes_between_members_as_percent_of_their_mean_size": 4.7}, "CCSD(T) against ωB97M-V": {"on_each_member's_sign": {"agree": 7, "disagree": 0}, "on_each_pair's_order": {"agree": 20, "disagree": 0, "too_close_to_tell": 1}, "mean_difference": 4.27, "mean_absolute_difference_as_percent_of_the_mean_size": 4.4, "mean_absolute_difference_in_changes_between_members_as_percent_of_their_mean_size": 10.0}}}, {"quantity": "the length of the bond that breaks, in Å", "methods_and_checks": ["Relaxed in PBE0-D3(BJ), in the DFT code. On 33 measured gas-phase bond lengths, PBE0-D3(BJ) is off by a mean of 0.009 Å (0.5%), and passes the marks that were set beforehand."], "members": [{"member": "ScCl3(OMe2)", "PBE0-D3(BJ)": 2.13}, {"member": "YCl3(OMe2)", "PBE0-D3(BJ)": 2.291}, {"member": "LaCl3(OMe2)", "PBE0-D3(BJ)": 2.475}, {"member": "BCl3(OMe2)", "PBE0-D3(BJ)": 1.615}, {"member": "GaCl3(OMe2)", "PBE0-D3(BJ)": 2.038}, {"member": "InCl3(OMe2)", "PBE0-D3(BJ)": 2.258}]}]}